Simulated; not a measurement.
{"formula": "HfRu2IrB", "space_group": "P4/mmm", "property": "Mössbauer parameters", "of": {"nucleus": "193Ir"}, "method": {"name": "r²SCAN", "program": "dft", "known_error": "These runs use's own PAW data, which differ from the ground state's."}, "notes": ["Spin–orbit coupling is left out, which can move the gradients at and beside Hf and Ir. In our tests it moved some heavy elements' by next to nothing, and Bi's in Bi₂Se₃ by over half.", "The line was fitted to shifts from −2.26 to +0.26 mm/s, so one outside that range may be further off."], "values": {"sites": {"Ir": {"isomer_shift_mm_per_s": 0.34, "quadrupole_splitting_mm_per_s": -2.51, "Vzz_1e21_V_per_m2": -16.3, "asymmetry": 0, "Vzz_axis": "along c (towards a neighbouring B)"}}}, "structure": {"cell": {"a": 4.11, "c": 4.07}, "sites": [["Hf", "1a", 0, 0, 0], ["Ru", "2e", 0, 0.5, 0.5], ["Ir", "1c", 0.5, 0.5, 0], ["B", "1d", 0.5, 0.5, 0.5]], "relaxed_in": "r²SCAN", "starting_structure": "a calculated one from the Alexandria database"}, "ground_state": {"method": "r²SCAN", "program": "dft", "energy_above_hull_meV_per_atom": 4, "magnetic_order": "none"}, "notes_on_the_results": {"notes": ["The parameters are for atoms at rest. Velocities are for the γ ray of 73 keV. The splitting has the sign of eQVzz, for the ground level's tabulated quadrupole moment Q of +751 mb (Stone, IAEA, INDC(NDS)-0833, 2021).", "By Löwdin's projections in the DFT code, Ir's d orbitals hold 7.86 electrons, and dxy + dx²−y² − (dxz + dyz)/2 − dz² is +0.33, with z along the axis of Vzz. These counts move charge from anions to cations, so they compare only between sites with like neighbours, and to about 0.03 electron. A positive imbalance makes Vzz more positive, but uneven p orbitals, which aren't counted, often outweigh it.", "The isomer shift is against Ir metal, from the density at the nucleus by a straight line that is fitted to the measured shifts of 7 sites. So few sites make the known error itself unsure, and five of them are complex ions, which we calculated in salts of our own choice."]}, "run_times": {"this_property": ["r²SCAN single point with electric field gradients (5 atoms, 5,488 k-points): 62 s on 4 vCPUs (Intel Xeon).", "r²SCAN single point with electric field gradients on a coarser k-mesh as a check (5 atoms, 2,662 k-points): 16 s on 4 vCPUs (Intel Xeon).", "r²SCAN single point (5 atoms, 1,296 k-points): 13 s on 4 vCPUs (AMD EPYC).", "Together these used 6.1 vCPU-minutes."]}}